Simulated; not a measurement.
{"formula": "InBr2", "space_group": "Pnna", "property": "orbital make-up of the electronic states", "method": {"name": "r²SCAN+rVV10, with Löwdin's projections of the states", "program": "our DFT code", "known_error": "In our tests on 61 crystals, our DFT code and VASP agreed within 0.05 eV on a centre and 1 point on a share nine times in ten, but another choice of orbitals often changes a share by 10 to 60% of itself, and typically moves a centre by 0.1 eV, or by 0.3 for an early metal's d and 0.7 for a metal's p."}, "notes": ["Our DFT code projects the states on free atoms' orbitals, made orthogonal by Löwdin's method, and our own script averages over energy, so counts and shares are approximate.", "A shell's centre is the mean energy of the middle 80% of its filled states, over all its element's atoms, and its marks are the means around their 10% and 90% points. Its count includes its share of the bonds, so a formally empty shell has one too.", "Energies are from the valence-band top, and states are counted down to −17 eV. A shell may have gaps between its marks, so its centre is a mean and needn't be a level. Weight in a distant band can pull a mark far out, and the centre too.", "The shares of the highest filled and the lowest empty state are means over any states that are degenerate with them. Those within 0.3 eV can differ, since a flatter band nearby can outweigh that state.", "The rest of the states lies in shells that aren't named, such as most elements' outer s, or in no orbital, as between the atoms.", "These states are calculated without spin–orbit coupling, which would split Br 4p and In 5p.", "The remaining notes are on the crystal's structure and ground state.", "The gap of a halide in r²SCAN+rVV10 is typically 25 to 35% too narrow, by our tests."], "structure": {"cell": {"a": 7.909, "b": 10.144, "c": 10.335}, "sites": [["In", "4c", 0.25, 0, 0.1809], ["In", "4d", 0.6742, 0.25, 0.25], ["Br", "8e", 0.0031, 0.5498, 0.8218], ["Br", "8e", 0.1528, 0.6919, 0.4556]], "relaxed_in": "r²SCAN+rVV10", "starting_structure": "a calculated one from the Materials Project"}, "values": {"filled_shells": {"In 5s": {"electrons_per_atom": 1.4, "centre_eV": -3.31, "lower_mark_eV": -8.2, "upper_mark_eV": -0.2}, "In 5p": {"electrons_per_atom": 1.1, "centre_eV": null, "lower_mark_eV": null, "upper_mark_eV": -2.1}, "Br 4p": {"electrons_per_atom": 5.3, "centre_eV": -2.32, "lower_mark_eV": -4.2, "upper_mark_eV": -1.3}}, "shares_within_0.3_eV_of_the_valence_band_top_percent": {"In 5s": 49, "Br 4p": 48, "In 5p": 2, "the rest": 1}, "shares_within_0.3_eV_of_the_conduction_band_bottom_percent": {"In 5s": 45, "Br 4p": 34, "In 5p": 13, "the rest": 8}, "shares_of_the_highest_filled_state_percent": {"In 5s": 51, "Br 4p": 46, "In 5p": 1, "the rest": 2}, "shares_of_the_lowest_empty_state_percent": {"In 5s": 45, "Br 4p": 33, "In 5p": 14, "the rest": 9}}, "ground_state": {"method": "r²SCAN+rVV10", "program": "our DFT code", "energy_above_hull_meV_per_atom": 29, "magnetic_order": "none"}, "notes_on_the_results": {"notes": ["Part of In 5p lies far down, among the s bands, which pull its lower mark down to −15.0 eV, and can pull its centre too, which comes out at −5.70 eV, so neither is given as a value."]}, "run_times": {"this_property": ["Our DFT code, r²SCAN+rVV10 single point with density of states (24 atoms, 36 k-points, 252-point k-mesh for the density of states): 74 s on 16 vCPUs (AMD EPYC)."]}}